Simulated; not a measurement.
{"formula": "RbNi2F6", "space_group": "Fd-3m", "property": "a calculation that gave no result", "of": {"calculation": "magnetocrystalline anisotropy", "settings": {"functional": "r2SCAN", "self-consistent": false}}, "method": {"name": "magnetocrystalline anisotropy, for the crystal as relaxed in r²SCAN+U (U = 2.4 eV on Ni)", "program": "dft"}, "notes": ["The remaining notes are on the crystal's structure and ground state.", "r²SCAN+U can choose the wrong magnetic order, or give one to a crystal that really has none."], "caution": "The crystal's structure or ground state is in some doubt; see the notes after the results.", "structure": {"origin_choice": 2, "cell": {"a": 10.067}, "sites": [["Rb", "8a", 0.125, 0.125, 0.125], ["Ni", "16d", 0.5, 0.5, 0.5], ["F", "48f", 0.4288, 0.125, 0.125]], "relaxed_in": "r²SCAN+U (U = 2.4 eV on Ni)", "starting_structure": "a calculated one from the Materials Project"}, "ground_state": {"method": "r²SCAN+U", "program": "dft", "energy_above_hull_meV_per_atom": 21, "magnetic_order": "ferromagnetic"}, "notes_on_the_results": {"notes": ["No orbital moments are given, since the spins' response to spin–orbit coupling could not be solved. By its cubic symmetry the crystal has no anisotropy of second order.", "The remaining notes are on the crystal's structure and ground state.", "The crystal's relaxation began in space group Imma with 18 atoms in the primitive cell, and ended within 0.03 Å of the higher symmetry of space group Fd-3m.", "The gap depends on the magnetic order: on the k-points of the final runs in r²SCAN+U, an order with opposed spins at +19.8 meV per Ni has a gap of about 0.5 eV, where the given order has none.", "The crystal comes out as a metal with its U, which suits insulators: a U favours moments, and an order of charges or orbitals that would open a gap can be missed."]}, "run_times": {"this_calculation": ["r²SCAN single point with force-theorem magnetic anisotropy, stopped by an error (18 atoms, 6×6×6 k-mesh, spin-polarised): 76 s on 16 vCPUs (AMD EPYC)."]}}